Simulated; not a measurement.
{"material": "amorphous SiO₂/largely crystalline HfO₂ with an oxide layer of 75% Te and 25% Zr", "family": "dipole layers between amorphous silica and largely crystalline hafnia", "design": {"dopant": "Te", "codopant": "Zr", "share": 25}, "added_cations_1e14_per_cm2": {"Te": 5.44, "Zr": 1.81}, "method": "Learned potentials made this structure. NEP89 quenched the two films, and PET-MAD relaxed them, and then, with every mass set to 25 u, melted the middle of the stack at 5000 K, held it at 3200 K for 4.5 ps, cooled it to 1400 K in 9 ps and then to 100 K, and relaxed it. r²SCAN at 500 eV (PAW, Γ point, dipole correction) then relaxed it for up to 12 steps, towards 0.12 eV/Å. Atoms tagged 0 stayed where the potentials put them, and those tagged 2 moved as one body. The undoped stacks' and crystalline oxides' values were calculated beforehand in the DFT code, with the same PAW files. A threshold shift is the vacuum step of a blank, which is the same stack with a layer of HfO₂, less this stack's.", "check_against_measurements": "This method missed its check: for six elements, differences between mean shifts were 0.32 V off, where 0.25 was allowed and predicting no change gives 0.44. That supports a large change's direction, and not its size. The other quantities are unchecked. No measured shift was compared for Te. No measured shift was compared for Zr.", "limits": "There is no silicon channel, gate metal or fixed charge, and the layer was put at the interface by hand. The potentials have no explicit long-range electrostatics. PET-MAD's energies favour large dipoles more than r²SCAN's do, so it probably exaggerates differences between layers. The slab's free faces can set its gap. The melt's height is fixed by an assumed volume for each oxide, which the added thickness mostly repeats.", "note": "This is one small glass. Its step scatters from glass to glass by 0.6 to 1.2 V, depending on the layer, so only the mean of many is a prediction. A state's shares are as the DFT code divides it among the atoms, and another division would give other shares.", "zero_of_the_shifts": "The blank only adds HfO₂ to HfO₂, which should shift nothing, yet its vacuum step lies 0.26 ± 0.05 V from that of the stack with no layer, for an unknown cause. So the zero of these shifts is unsure by about that much, and those from the blank were mostly more negative than the measured ones.", "threshold_shift_of_all_cells_V": {"mean": -0.697, "standard_error": 0.067, "cells": 126, "mean_from_the_stack_with_no_layer": -0.439}, "r2SCAN": {"vacuum_step_hafnia_less_silica_eV": -1.326, "slab_gap_eV": 3.532, "highest_filled_state_shares": {"O": 0.81, "Si": 0.01, "Hf": 0.03, "Te": 0.15, "Zr": 0.0}, "lowest_empty_state_shares": {"O": 0.47, "Si": 0.02, "Hf": 0.02, "Te": 0.48, "Zr": 0.0}, "threshold_shift_V": -0.465, "largest_force_left_eV_per_angstrom": 0.05, "dopants": {"Te": {"effective_coordination_number": 3.22, "oxygen_bond_angstrom": 1.909, "share_of_its_oxygens_on_Si": 0.47, "share_of_its_oxygens_on_Hf": 0.42}, "Zr": {"effective_coordination_number": 5.99, "oxygen_bond_angstrom": 2.091, "share_of_its_oxygens_on_Si": 0.0, "share_of_its_oxygens_on_Hf": 1.0}}, "Si_O_Si_bridges": 43, "oxygens_on_one_Si": 10, "O_O_bonds": 0}, "structure_from_the_learned_potentials": {"cell_angstrom": [10.5, 10.5, 30.0], "elements": "O O Si O Si O Si O O O O Si O Si O O Si O O O O O O Si O O O O Si O O O Si Si Si O O Si O O Si O Si O O Si Si O O Si O Si Si O Si Si O O O O O O O O O O O Si O O Si Si Hf O O Hf O Hf Hf O O O O O O Hf O Hf O O O O O Hf Hf O Hf Hf O O Hf Hf O O Hf Hf Hf O O Hf O Hf O O O O O O Hf Hf O O O Hf O Hf O O O O O O O O O O O O Hf O O O Hf Hf Te O O O O O Te O Zr O Te O Te O O Te O Te O O Zr O O O", "tags": "111000110001001010101111110011110111101001001100010100001011100110110101222222112212222211212222122111211211212111222212121211211121111121121121111111111111111111111111", "positions_angstrom": [[7.352, 3.073, 10.614], [3.426, 5.58, 9.922], [0.86, 6.293, 10.996], [10.055, 2.446, 9.077], [4.059, 4.326, 6.127], [10.076, 6.903, 7.919], [4.793, 6.312, 10.467], [1.72, 0.46, 13.105], [9.13, 8.247, 6.04], [6.52, 6.773, 7.882], [8.006, 0.011, 5.972], [5.066, 10.215, 11.481], [5.602, 4.932, 6.061], [1.937, 6.441, 5.819], [1.387, 7.302, 9.834], [5.473, 0.71, 6.71], [8.44, 6.885, 11.126], [7.048, 4.171, 8.114], [7.828, 7.199, 12.577], [9.766, 10.467, 7.825], [8.865, 0.449, 10.29], [5.405, 7.682, 9.832], [4.846, 0.393, 10.004], [3.668, 1.396, 9.537], [4.241, 2.927, 9.691], [10.275, 9.988, 14.582], [3.003, 5.303, 5.281], [2.064, 6.485, 7.444], [1.958, 1.582, 11.971], [6.637, 9.849, 11.45], [1.866, 3.459, 9.227], [5.798, 5.094, 10.257], [3.913, 1.186, 6.554], [8.072, 0.071, 11.636], [7.156, 4.429, 9.748], [4.809, 0.76, 12.707], [4.589, 6.486, 12.071], [9.46, 9.825, 6.335], [8.264, 5.467, 10.315], [7.665, 1.368, 8.167], [1.809, 9.397, 6.076], [8.044, 7.943, 9.934], [6.841, 5.403, 7.058], [6.835, 9.361, 8.086], [1.901, 6.276, 12.238], [0.536, 3.269, 10.092], [6.793, 7.977, 8.941], [0.389, 10.054, 5.551], [3.007, 0.001, 5.844], [4.469, 2.255, 13.222], [3.948, 2.685, 5.835], [3.315, 4.16, 9.138], [1.074, 7.456, 8.28], [0.328, 6.162, 5.514], [9.141, 1.09, 8.841], [9.542, 6.713, 6.392], [2.163, 9.084, 15.12], [3.537, 4.511, 7.608], [3.059, 2.668, 12.498], [5.748, 3.157, 12.783], [0.329, 4.805, 10.587], [3.166, 1.264, 7.999], [1.465, 8.93, 7.639], [0.629, 2.432, 11.514], [4.048, 9.006, 11.77], [2.218, 7.992, 5.314], [9.077, 9.59, 12.385], [7.246, 2.887, 12.23], [8.254, 5.712, 6.279], [2.46, 0.982, 10.551], [6.946, 0.243, 7.216], [1.319, 10.376, 14.612], [9.838, 8.891, 24.282], [2.834, 2.393, 22.713], [8.083, 4.797, 24.708], [8.087, 0.983, 23.193], [9.832, 2.396, 22.71], [4.585, 0.983, 23.196], [2.023, 7.97, 16.856], [8.116, 1.336, 21.124], [2.834, 7.641, 22.696], [1.086, 10.035, 24.714], [6.156, 6.754, 19.021], [8.089, 10.04, 24.714], [9.836, 5.114, 22.894], [6.337, 8.892, 24.286], [6.335, 10.368, 22.904], [1.088, 6.229, 23.176], [8.346, 3.872, 20.372], [1.051, 3.657, 20.542], [4.583, 10.039, 24.719], [1.019, 8.998, 20.89], [9.841, 7.642, 22.694], [2.836, 3.647, 24.294], [6.335, 3.65, 24.29], [8.084, 2.354, 24.665], [4.582, 5.434, 19.105], [9.834, 3.648, 24.292], [9.837, 10.368, 22.898], [4.523, 6.387, 21.047], [2.737, 2.298, 20.446], [9.467, 2.473, 17.205], [4.587, 2.352, 24.67], [6.694, 9.461, 17.172], [6.097, 7.922, 20.661], [1.086, 0.982, 23.192], [7.795, 5.436, 19.065], [2.369, 1.167, 18.87], [1.086, 7.593, 24.652], [9.967, 7.596, 20.496], [1.086, 4.791, 24.71], [9.895, 5.907, 16.886], [2.861, 6.553, 19.056], [6.884, 9.493, 19.818], [6.336, 5.115, 22.888], [8.089, 7.599, 24.647], [6.331, 2.394, 22.709], [2.838, 5.112, 22.896], [2.742, 7.91, 20.566], [8.087, 6.232, 23.174], [8.236, 6.858, 17.516], [4.587, 4.796, 24.71], [8.074, 6.762, 20.888], [2.836, 8.89, 24.284], [1.063, 1.122, 21.093], [8.701, 9.083, 17.043], [1.082, 2.348, 24.667], [9.119, 0.492, 16.926], [9.689, 9.016, 19.053], [9.97, 5.976, 19.114], [6.338, 7.645, 22.695], [4.379, 8.964, 20.597], [1.122, 6.423, 20.986], [3.23, 3.905, 19.269], [10.051, 1.574, 18.985], [10.415, 7.925, 16.532], [4.59, 7.598, 24.647], [6.473, 1.498, 18.713], [6.52, 2.428, 20.502], [2.836, 10.366, 22.9], [9.607, 2.671, 15.16], [6.072, 4.203, 19.607], [4.586, 6.231, 23.175], [0.792, 10.404, 19.393], [5.286, 6.832, 16.024], [10.019, 7.034, 11.464], [4.004, 6.528, 14.6], [1.674, 1.124, 15.672], [1.46, 6.051, 17.067], [1.992, 8.975, 18.537], [3.282, 1.895, 16.456], [4.349, 0.442, 16.656], [1.395, 5.04, 19.072], [0.417, 3.868, 17.624], [3.311, 7.547, 12.97], [8.033, 8.624, 15.084], [9.914, 3.953, 13.861], [8.358, 4.157, 17.546], [7.808, 1.411, 12.527], [9.312, 8.315, 13.778], [8.209, 3.969, 13.006], [5.649, 10.275, 18.487], [4.107, 7.951, 16.921], [4.633, 1.674, 20.952], [9.799, 2.597, 20.68], [4.846, 5.315, 17.056], [9.591, 5.458, 14.924], [4.205, 2.411, 14.804]]}, "structure_after_r2SCAN": {"cell_angstrom": [10.5, 10.5, 30.0], "elements": "O O Si O Si O Si O O O O Si O Si O O Si O O O O O O Si O O O O Si O O O Si Si Si O O Si O O Si O Si O O Si Si O O Si O Si Si O Si Si O O O O O O O O O O O Si O O Si Si Hf O O Hf O Hf Hf O O O O O O Hf O Hf O O O O O Hf Hf O Hf Hf O O Hf Hf O O Hf Hf Hf O O Hf O Hf O O O O O O Hf Hf O O O Hf O Hf O O O O O O O O O O O O Hf O O O Hf Hf Te O O O O O Te O Zr O Te O Te O O Te O Te O O Zr O O O", "tags": "111000110001001010101111110011110111101001001100010100001011100110110101222222112212222211212222122111211211212111222212121211211121111121121121111111111111111111111111", "positions_angstrom": [[7.335, 3.08, 10.588], [3.42, 5.612, 9.891], [0.806, 6.285, 10.984], [10.055, 2.446, 9.077], [4.059, 4.326, 6.127], [10.076, 6.903, 7.919], [4.776, 6.327, 10.476], [1.63, 0.445, 13.035], [9.13, 8.247, 6.04], [6.52, 6.773, 7.882], [8.006, 0.011, 5.972], [5.042, 10.23, 11.497], [5.602, 4.932, 6.061], [1.937, 6.441, 5.819], [1.359, 7.306, 9.84], [5.473, 0.71, 6.71], [8.409, 6.91, 11.126], [7.048, 4.171, 8.114], [7.772, 7.233, 12.56], [9.766, 10.467, 7.825], [8.852, 0.462, 10.284], [5.411, 7.685, 9.835], [4.82, 0.415, 10.024], [3.646, 1.408, 9.539], [4.214, 2.939, 9.702], [10.133, 10.09, 14.547], [3.003, 5.303, 5.281], [2.064, 6.485, 7.444], [1.9, 1.587, 11.933], [6.614, 9.876, 11.454], [1.848, 3.498, 9.228], [5.774, 5.098, 10.28], [3.913, 1.186, 6.554], [8.047, 0.098, 11.625], [7.131, 4.447, 9.747], [4.767, 0.769, 12.728], [4.501, 6.522, 12.065], [9.46, 9.825, 6.335], [8.227, 5.496, 10.307], [7.665, 1.368, 8.167], [1.809, 9.397, 6.076], [8.055, 7.965, 9.918], [6.841, 5.403, 7.058], [6.835, 9.361, 8.086], [1.849, 6.201, 12.216], [0.511, 3.291, 10.078], [6.793, 7.977, 8.941], [0.389, 10.054, 5.551], [3.007, 0.001, 5.844], [4.419, 2.278, 13.186], [3.948, 2.685, 5.835], [3.303, 4.178, 9.141], [1.074, 7.456, 8.28], [0.328, 6.162, 5.514], [9.141, 1.09, 8.841], [9.542, 6.713, 6.392], [1.988, 9.144, 15.105], [3.537, 4.511, 7.608], [3.007, 2.663, 12.462], [5.696, 3.167, 12.727], [0.251, 4.821, 10.544], [3.166, 1.264, 7.999], [1.465, 8.93, 7.639], [0.587, 2.464, 11.501], [4.03, 9.022, 11.774], [2.218, 7.992, 5.314], [9.06, 9.592, 12.33], [7.203, 2.901, 12.201], [8.254, 5.712, 6.279], [2.406, 0.999, 10.513], [6.946, 0.243, 7.216], [1.189, 10.44, 14.551], [9.526, 9.059, 24.18], [2.522, 2.562, 22.612], [7.771, 4.966, 24.607], [7.775, 1.151, 23.092], [9.521, 2.564, 22.609], [4.273, 1.151, 23.095], [1.79, 8.048, 16.833], [7.808, 1.496, 21.025], [2.523, 7.809, 22.595], [0.774, 10.203, 24.612], [5.853, 6.898, 18.906], [7.777, 10.208, 24.613], [9.525, 5.282, 22.792], [6.025, 9.06, 24.184], [6.023, 10.536, 22.803], [0.776, 6.397, 23.075], [8.034, 4.024, 20.272], [0.74, 3.8, 20.449], [4.271, 10.207, 24.618], [0.704, 9.154, 20.799], [9.529, 7.81, 22.592], [2.525, 3.815, 24.193], [6.024, 3.818, 24.188], [7.772, 2.522, 24.564], [4.278, 5.586, 18.997], [9.523, 3.816, 24.191], [9.526, 10.536, 22.796], [4.219, 6.527, 20.934], [2.428, 2.452, 20.344], [9.166, 2.617, 17.117], [4.276, 2.52, 24.568], [6.446, 9.604, 17.095], [5.802, 8.054, 20.559], [0.774, 1.15, 23.091], [7.487, 5.572, 18.945], [2.071, 1.318, 18.781], [0.774, 7.761, 24.551], [9.66, 7.746, 20.395], [0.775, 4.96, 24.608], [9.627, 6.03, 16.796], [2.554, 6.719, 18.934], [6.61, 9.624, 19.735], [6.024, 5.283, 22.787], [7.777, 7.767, 24.546], [6.02, 2.562, 22.608], [2.526, 5.28, 22.794], [2.436, 8.077, 20.462], [7.775, 6.4, 23.073], [7.943, 6.975, 17.397], [4.276, 4.964, 24.609], [7.765, 6.916, 20.788], [2.524, 9.058, 24.183], [0.748, 1.276, 20.992], [8.448, 9.228, 16.951], [0.77, 2.517, 24.565], [8.865, 0.623, 16.838], [9.401, 9.155, 18.943], [9.664, 6.126, 19.016], [6.026, 7.813, 22.594], [4.085, 9.101, 20.521], [0.823, 6.581, 20.881], [2.926, 4.065, 19.189], [9.75, 1.718, 18.892], [10.174, 8.033, 16.472], [4.278, 7.766, 24.546], [6.189, 1.632, 18.619], [6.21, 2.584, 20.402], [2.524, 10.534, 22.799], [9.494, 2.786, 15.095], [5.76, 4.342, 19.484], [4.275, 6.399, 23.074], [0.494, 10.559, 19.299], [5.062, 6.954, 15.96], [9.985, 7.032, 11.484], [3.779, 6.631, 14.549], [1.564, 1.243, 15.534], [1.193, 6.13, 16.98], [1.714, 9.126, 18.466], [3.128, 2.027, 16.342], [4.164, 0.568, 16.582], [1.09, 5.185, 18.998], [0.09, 4.004, 17.575], [3.171, 7.579, 12.897], [7.861, 8.762, 14.978], [9.82, 4.054, 13.806], [8.039, 4.283, 17.429], [7.79, 1.44, 12.516], [9.214, 8.387, 13.777], [8.123, 4.014, 12.978], [5.39, 10.406, 18.399], [3.879, 8.038, 16.868], [4.326, 1.832, 20.853], [9.485, 2.745, 20.579], [4.59, 5.432, 16.946], [9.422, 5.546, 14.834], [4.146, 2.511, 14.761]]}, "run_times": ["melt and quench of 2 cells with the learned potential PET-MAD, 64 runs (168 atoms): 2,189 to 7,628 s each on 4 vCPUs (AMD EPYC, Intel Xeon).", "r²SCAN relaxation, 128 runs (168 atoms): 124 to 956 s each on 16 vCPUs (AMD EPYC, Intel Xeon).", "HSE06 single point, 3 runs (168 atoms): 392 to 545 s each on 16 vCPUs (AMD EPYC)."]}